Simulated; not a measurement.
{"formula": "LaHfPd2", "space_group": "P4/mmm", "property": "electric field gradients and quadrupole couplings", "method": {"name": "r²SCAN", "program": "our DFT code", "known_error": "In our tests on 74 crystals, 83 quadrupole couplings of various elements lay typically 10% from the measured ones, and within 25% four times in five, though small ones can be far off."}, "notes": ["The gradients are for atoms at rest. Vzz is the tensor's principal value of largest size. A coupling is the size of eQVzz/h, for the isotope's tabulated quadrupole moment Q (Stone, IAEA, INDC(NDS)-0833, 2021).", "Spin–orbit coupling is left out, which can move the gradients at and beside Hf. In our tests it moved some heavy elements' by next to nothing, and Bi's in Bi₂Se₃ by over half.", "The gradient at Pd is what is left of large parts that cancel. In our repeats of gradients over 0.3 × 10²¹ V/m² that passed our other checks, our DFT code's and VASP's sizes differed by over a quarter at 3 of 36 sites of Pd and 12 of 55 of Pt."], "caution": "Some of these results are doubtful; see the notes after them.", "structure": {"cell": {"a": 3.35, "c": 7.548}, "sites": [["La", "1a", 0, 0, 0], ["Hf", "1b", 0, 0, 0.5], ["Pd", "2h", 0.5, 0.5, 0.3043]], "relaxed_in": "r²SCAN", "starting_structure": "a calculated one from the Alexandria database"}, "values": {"sites": {"La": {"Vzz_1e21_V_per_m2": -23.4, "asymmetry": 0.0, "Vzz_axis": "along c", "isotope": "139La", "quadrupole_coupling_size_MHz": 116, "highest_NQR_line_MHz": 25.0}, "Hf": {"Vzz_1e21_V_per_m2": 14.5, "asymmetry": 0.0, "isotope": "177Hf", "quadrupole_coupling_size_MHz": 1185, "highest_NQR_line_MHz": 254}, "Pd": {"Vzz_1e21_V_per_m2": -8.29, "asymmetry": 0.0, "isotope": "105Pd", "quadrupole_coupling_size_MHz": 132, "highest_NQR_line_MHz": 39.7}}}, "ground_state": {"method": "r²SCAN", "program": "our DFT code", "energy_above_hull_meV_per_atom": 65, "magnetic_order": "none"}, "notes_on_the_results": {"notes": ["At Hf and Pd, a coarser mesh of k-points may change the gradient by up to a quarter, or by 0.04 × 10²¹ V/m² where it is small."]}, "run_times": {"this_property": ["Our DFT code, r²SCAN single point with electric field gradients (4 atoms, 11,520 k-points): 23 s on 16 vCPUs (AMD EPYC).", "Our DFT code, r²SCAN single point with electric field gradients (4 atoms, 4,536 k-points): 34 s on 4 vCPUs (AMD EPYC).", "Together these used 8.4 vCPU-minutes."]}}